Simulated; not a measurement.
{"formula": "LaPd5Ge2", "space_group": "Immm", "property": "orbital make-up of the electronic states", "method": {"name": "r²SCAN, with Löwdin's projections of the states", "program": "our DFT code", "known_error": "In our tests on 61 crystals, our DFT code and VASP agreed within 0.05 eV on a centre and 1 point on a share nine times in ten, but another choice of orbitals often changes a share by 10 to 60% of itself, and typically moves a centre by 0.1 eV, or by 0.3 for an early metal's d and 0.7 for a metal's p."}, "notes": ["Our DFT code projects the states on free atoms' orbitals, made orthogonal by Löwdin's method, and our own script averages over energy, so counts and shares are approximate.", "A shell's centre is the mean energy of the middle 80% of its filled states, over all its element's atoms, and its marks are the means around their 10% and 90% points. Its count includes its share of the bonds, so a formally empty shell has one too.", "Energies are from the Fermi level, and states are counted down to −12 eV, or −17 for La 5d, Ge 4s and Ge 4p. A shell may have gaps between its marks, so its centre is a mean and needn't be a level. Weight in a distant band can pull a mark far out, and the centre too.", "Densities of states are of both spins, and are converged to about 5%, except beside narrow peaks and in dips. Those at the Fermi level are averaged over about 0.1 eV, so beside a steep edge they take in its tail.", "The rest of the states lies in shells that aren't named, such as most elements' outer s, or in no orbital, as between the atoms. Most metals' empty p shells aren't projected on, so their neighbours' counts and shares take in part of that weight.", "The d shell of La is wide enough to take in part of the neighbours' states, so its weight in the filled states and at the Fermi level can be too high.", "The f shell of La is empty in the free atom, so its count is mixed in from other states, and its weight in the filled states and at the Fermi level depends much on the projection."], "values": {"filled_shells": {"La 5d": {"electrons_per_atom": 2.0, "centre_eV": -2.68, "lower_mark_eV": -6.8, "upper_mark_eV": -0.4}, "La 4f": {"electrons_per_atom": 0.2, "centre_eV": -2.19, "lower_mark_eV": -4.8, "upper_mark_eV": -0.3}, "Pd 4d": {"electrons_per_atom": 9.3, "centre_eV": -3.34, "lower_mark_eV": -5.1, "upper_mark_eV": -1.7}, "Ge 4s": {"electrons_per_atom": 1.4, "centre_eV": -9.36, "lower_mark_eV": -10.5, "upper_mark_eV": -2.7}, "Ge 4p": {"electrons_per_atom": 2.7, "centre_eV": -3.91, "lower_mark_eV": -5.8, "upper_mark_eV": -0.6}}, "states_at_the_fermi_level_per_eV_per_atom": 0.39, "mean_states_per_eV_per_atom_in_ranges_from_the_fermi_level": {"−1.5 to 0 eV": 0.45, "−0.3 to 0 eV": 0.39, "0 to 0.3 eV": 0.54, "0 to 1.5 eV": 0.52}, "shares_at_the_fermi_level_percent": {"Pd 4d": 42, "Ge 4p": 26, "La 5d": 14, "La 4f": 2, "Ge 4s": 1, "the rest": 14}, "states_at_the_fermi_level_per_eV_per_atom_of_its_element": {"La 5d": 0.44, "La 4f": 0.058, "Pd 4d": 0.26, "Ge 4s": 0.019, "Ge 4p": 0.4}}, "structure": {"cell": {"a": 3.995, "b": 7.178, "c": 9.877}, "sites": [["La", "2a", 0, 0, 0], ["Pd", "2d", 0.5, 0, 0.5], ["Pd", "8l", 0, 0.1932, 0.3521], ["Ge", "4j", 0.5, 0, 0.254]], "relaxed_in": "r²SCAN", "starting_structure": "a calculated one from the Alexandria database"}, "ground_state": {"method": "r²SCAN", "program": "our DFT code", "energy_above_hull_meV_per_atom": 29, "magnetic_order": "none"}, "notes_on_the_results": {"notes": ["Within 1.5 eV of the Fermi level the density of states, per eV and atom and averaged over about 0.1 eV, is highest (0.66) at the lower end of that range. Within 1.5 eV of the Fermi level it is lowest (0.37) at −0.05 eV."]}, "run_times": {"this_property": ["Our DFT code, r²SCAN single point with density of states (8 atoms, 10×10×10 k-mesh, 19×19×19 k-mesh for the density of states): 56 s on 16 vCPUs (AMD EPYC)."]}}